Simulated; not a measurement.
{"material": "amorphous Sr₀.₈Nb₀.₂O₁.₃ on 4H-SiC", "family": "amorphous insulators on GaN and silicon carbide", "design": {"channel": "4H-SiC", "host": "Sr", "guest": "Nb", "share": 0.2, "nitrogen": 0}, "what": "one periodic stack of amorphous Sr₀.₈Nb₀.₂O₁.₃ and 4H-SiC(0001), with two interfaces", "formula": "Nb8Sr32C120H24O64Si120", "method": "Quenched from the melt with the learned potential PET-MAD, and partly relaxed in r²SCAN with the channel's inner planes held. The barriers use this stack's line-up, HSE06 edges for the channel, and dielectric-dependent PBE0 edges for the vibrating glass. The channel is two mirrored halves, whose backs are capped with hydrogen and face each other across a gap.", "check_against_measurements": {"summary": "Barriers for holes were compared with 18 photoemission values from three groups, mostly of simple oxides on GaN. A change of insulator within one group's values was 0.63 eV off, against 1.03 eV for predicting no change, but among the metal oxides alone it was hardly better than predicting no change. Barriers for electrons failed the same check (1.6 eV off, no better than no change), and oxynitrides, the interface's own dipole and the other properties are unchecked.", "properties": {"barrier for holes": {"bar": "missed, with an error in a change of 0.63 eV, where 0.5 was allowed and predicting no change gives 1.03", "least_change_taken_as_resolved": "0.65 eV"}}, "failed": {"barrier for electrons": "an error in a change of 1.63 eV, against a bar of 0.50 and 1.60 for predicting no change"}}, "known_limit": "Against 12 measured cases on GaN and SiC, ten of this method's conduction edges were within about 0.8 eV, as often high as low. MgO's was about 3 eV too low, and that of an oxide of Al and Ti 1.5 eV too high. So a change in the barrier for electrons between insulators was no better than predicting none.", "caveats": ["By our own rule, a cell is partly crystallised if its cations' strongest Bragg peak is over half a perfect crystal's. Glassy ones have 0.15 to 0.4 of it, and some lie between.", "The hybrid's gaps of these glasses can miss those of real films by about 2 eV either way. Silica's is 9.9 eV against a measured 8.9 (Afanas'ev and Stesmans, 2000), and MgO's barriers on GaN are 2.3 eV for holes and 0.1 for electrons, against a measured 1.2 and 2.8 (Supardan and colleagues, 2019)."], "quench_ps": 13.8, "partly_crystallised": false, "strongest_bragg_peak_of_the_cations": 0.265, "barriers_ev": {"electrons": 0.171, "holes": 1.723}, "r2scan_gap_at_one_k_point_ev": 1.369, "largest_force_left_ev_angstrom": 0.441, "structure_from_learned_potential": {"lattice_angstrom": [[9.228, 5.328, 0.0], [-9.228, 5.328, 0.0], [0.0, 0.0, 48.859]], "sites_fractional": [["Si", 0.9993, 0.5039, 0.5631], ["Si", 0.169, 0.8383, 0.5624], ["Si", 0.9954, 0.0009, 0.5619], ["Si", 0.164, 0.3378, 0.562], ["Si", 0.344, 0.6683, 0.5632], ["Si", 0.3334, 0.1652, 0.5628], ["Si", 0.4947, 0.4965, 0.5641], ["Si", 0.6661, 0.8332, 0.5496], ["Si", 0.502, 0.0035, 0.5623], ["Si", 0.6691, 0.3423, 0.5612], ["Si", 0.8375, 0.6716, 0.5613], ["Si", 0.8301, 0.1734, 0.561], ["C", 0.1716, 0.6688, 0.5505], ["C", 0.3354, 0.0014, 0.5486], ["C", 0.1653, 0.1679, 0.5496], ["C", 0.3342, 0.5008, 0.5486], ["C", 0.5002, 0.8365, 0.5474], ["C", 0.4987, 0.3347, 0.549], ["C", 0.6654, 0.6643, 0.5489], ["C", 0.8319, 0.0044, 0.5473], ["C", 0.6648, 0.1717, 0.5482], ["C", 0.8364, 0.5058, 0.548], ["C", 0.001, 0.837, 0.5483], ["C", 0.998, 0.3371, 0.5484], ["Si", 0.1673, 0.6663, 0.5107], ["Si", 0.3338, 0.0007, 0.51], ["Si", 0.167, 0.1669, 0.5103], ["Si", 0.333, 0.4995, 0.5101], ["Si", 0.4982, 0.8339, 0.5084], ["Si", 0.4989, 0.3331, 0.5102], ["Si", 0.6661, 0.6642, 0.5088], ["Si", 0.8346, 0.0023, 0.5083], ["Si", 0.6659, 0.1681, 0.5097], ["Si", 0.8346, 0.501, 0.5096], ["Si", 0.001, 0.834, 0.5098], ["Si", 0.9997, 0.3348, 0.5098], ["C", 0.1667, 0.5, 0.4966], ["C", 0.3333, 0.8333, 0.4966], ["C", 0.1667, 1.0, 0.4966], ["C", 0.3333, 0.3333, 0.4966], ["C", 0.5, 0.6667, 0.4966], ["C", 0.5, 0.1667, 0.4966], ["C", 0.6667, 0.5, 0.4966], ["C", 0.8333, 0.8333, 0.4966], ["C", 0.6667, 1.0, 0.4966], ["C", 0.8333, 0.3333, 0.4966], ["C", 0.0, 0.6667, 0.4966], ["C", 0.0, 0.1667, 0.4966], ["Si", 0.1667, 0.5, 0.4578], ["Si", 0.3333, 0.8333, 0.4578], ["Si", 0.1667, 1.0, 0.4578], ["Si", 0.3333, 0.3333, 0.4578], ["Si", 0.5, 0.6667, 0.4578], ["Si", 0.5, 0.1667, 0.4578], ["Si", 0.6667, 0.5, 0.4578], ["Si", 0.8333, 0.8333, 0.4578], ["Si", 0.6667, 1.0, 0.4578], ["Si", 0.8333, 0.3333, 0.4578], ["Si", 0.0, 0.6667, 0.4578], ["Si", 0.0, 0.1667, 0.4578], ["C", 0.1667, 0.6667, 0.4449], ["C", 0.3333, 0.0, 0.4449], ["C", 0.1667, 0.1667, 0.4449], ["C", 0.3333, 0.5, 0.4449], ["C", 0.5, 0.8333, 0.4449], ["C", 0.5, 0.3333, 0.4449], ["C", 0.6667, 0.6667, 0.4449], ["C", 0.8333, 0.0, 0.4449], ["C", 0.6667, 0.1667, 0.4449], ["C", 0.8333, 0.5, 0.4449], ["C", 0.0, 0.8333, 0.4449], ["C", 0.0, 0.3333, 0.4449], ["Si", 0.1667, 0.6667, 0.4063], ["Si", 0.3333, 0.0, 0.4063], ["Si", 0.1667, 0.1667, 0.4063], ["Si", 0.3333, 0.5, 0.4063], ["Si", 0.5, 0.8333, 0.4063], ["Si", 0.5, 0.3333, 0.4063], ["Si", 0.6667, 0.6667, 0.4063], ["Si", 0.8333, 0.0, 0.4063], ["Si", 0.6667, 0.1667, 0.4063], ["Si", 0.8333, 0.5, 0.4063], ["Si", 0.0, 0.8333, 0.4063], ["Si", 0.0, 0.3333, 0.4063], ["C", 1.0, 0.5, 0.3935], ["C", 0.1667, 0.8333, 0.3935], ["C", 0.0, 0.0, 0.3935], ["C", 0.1667, 0.3333, 0.3935], ["C", 0.3333, 0.6667, 0.3935], ["C", 0.3333, 0.1667, 0.3935], ["C", 0.5, 0.5, 0.3935], ["C", 0.6667, 0.8333, 0.3935], ["C", 0.5, 1.0, 0.3935], ["C", 0.6667, 0.3333, 0.3935], ["C", 0.8333, 0.6667, 0.3935], ["C", 0.8333, 0.1667, 0.3935], ["Si", 1.0, 0.5, 0.3548], ["Si", 0.1667, 0.8333, 0.3548], ["Si", 0.0, 0.0, 0.3548], ["Si", 0.1667, 0.3333, 0.3548], ["Si", 0.3333, 0.6667, 0.3548], ["Si", 0.3333, 0.1667, 0.3548], ["Si", 0.5, 0.5, 0.3548], ["Si", 0.6667, 0.8333, 0.3548], ["Si", 0.5, 1.0, 0.3548], ["Si", 0.6667, 0.3333, 0.3548], ["Si", 0.8333, 0.6667, 0.3548], ["Si", 0.8333, 0.1667, 0.3548], ["C", 0.1667, 0.6667, 0.3418], ["C", 0.3333, 0.0, 0.3418], ["C", 0.1667, 0.1667, 0.3418], ["C", 0.3333, 0.5, 0.3418], ["C", 0.5, 0.8333, 0.3418], ["C", 0.5, 0.3333, 0.3418], ["C", 0.6667, 0.6667, 0.3418], ["C", 0.8333, 0.0, 0.3418], ["C", 0.6667, 0.1667, 0.3418], ["C", 0.8333, 0.5, 0.3418], ["C", 0.0, 0.8333, 0.3418], ["C", 0.0, 0.3333, 0.3418], ["H", 0.1667, 0.6667, 0.3199], ["H", 0.3333, 0.0, 0.3199], ["H", 0.1667, 0.1667, 0.3199], ["H", 0.3333, 0.5, 0.3199], ["H", 0.5, 0.8333, 0.3199], ["H", 0.5, 0.3333, 0.3199], ["H", 0.6667, 0.6667, 0.3199], ["H", 0.8333, 0.0, 0.3199], ["H", 0.6667, 0.1667, 0.3199], ["H", 0.8333, 0.5, 0.3199], ["H", 0.0, 0.8333, 0.3199], ["H", 0.0, 0.3333, 0.3199], ["Si", 0.9948, 0.5016, 0.9979], ["Si", 0.1661, 0.8313, 0.0019], ["Si", 0.0033, 0.9996, 0.0004], ["Si", 0.1702, 0.3362, 0.9987], ["Si", 0.3307, 0.6636, 0.999], ["Si", 0.3344, 0.1674, 0.0082], ["Si", 0.5041, 0.506, 0.9983], ["Si", 0.6751, 0.8382, 0.9987], ["Si", 0.5025, 0.0001, 0.0001], ["Si", 0.6643, 0.3278, 0.999], ["Si", 0.8363, 0.6723, 0.9992], ["Si", 0.8359, 0.1684, 0.9998], ["C", 0.1649, 0.6648, 0.0129], ["C", 0.3357, 0.0, 0.0134], ["C", 0.1676, 0.1679, 0.0132], ["C", 0.3358, 0.5002, 0.0126], ["C", 0.5023, 0.8331, 0.0115], ["C", 0.5016, 0.3357, 0.0125], ["C", 0.669, 0.67, 0.0124], ["C", 0.838, 0.0034, 0.0128], ["C", 0.6679, 0.1658, 0.0131], ["C", 0.8284, 0.4993, 0.0119], ["C", 0.0023, 0.8346, 0.0138], ["C", 0.0018, 0.3359, 0.0116], ["Si", 0.1656, 0.6652, 0.0513], ["Si", 0.3339, 0.9992, 0.0526], ["Si", 0.166, 0.1672, 0.0524], ["Si", 0.3339, 0.5006, 0.051], ["Si", 0.5009, 0.8329, 0.0508], ["Si", 0.5013, 0.3351, 0.0521], ["Si", 0.6667, 0.6675, 0.051], ["Si", 0.8336, 0.0003, 0.0514], ["Si", 0.6677, 0.1667, 0.0515], ["Si", 0.8326, 0.4999, 0.0508], ["Si", 0.9995, 0.8326, 0.0519], ["Si", 0.0005, 0.3345, 0.0507], ["C", 0.1667, 0.5, 0.0643], ["C", 0.3333, 0.8333, 0.0643], ["C", 0.1667, 1.0, 0.0643], ["C", 0.3333, 0.3333, 0.0643], ["C", 0.5, 0.6667, 0.0643], ["C", 0.5, 0.1667, 0.0643], ["C", 0.6667, 0.5, 0.0643], ["C", 0.8333, 0.8333, 0.0643], ["C", 0.6667, 1.0, 0.0643], ["C", 0.8333, 0.3333, 0.0643], ["C", 0.0, 0.6667, 0.0643], ["C", 0.0, 0.1667, 0.0643], ["Si", 0.1667, 0.5, 0.1031], ["Si", 0.3333, 0.8333, 0.1031], ["Si", 0.1667, 1.0, 0.1031], ["Si", 0.3333, 0.3333, 0.1031], ["Si", 0.5, 0.6667, 0.1031], ["Si", 0.5, 0.1667, 0.1031], ["Si", 0.6667, 0.5, 0.1031], ["Si", 0.8333, 0.8333, 0.1031], ["Si", 0.6667, 1.0, 0.1031], ["Si", 0.8333, 0.3333, 0.1031], ["Si", 0.0, 0.6667, 0.1031], ["Si", 0.0, 0.1667, 0.1031], ["C", 0.1667, 0.6667, 0.116], ["C", 0.3333, 0.0, 0.116], ["C", 0.1667, 0.1667, 0.116], ["C", 0.3333, 0.5, 0.116], ["C", 0.5, 0.8333, 0.116], ["C", 0.5, 0.3333, 0.116], ["C", 0.6667, 0.6667, 0.116], ["C", 0.8333, 0.0, 0.116], ["C", 0.6667, 0.1667, 0.116], ["C", 0.8333, 0.5, 0.116], ["C", 0.0, 0.8333, 0.116], ["C", 0.0, 0.3333, 0.116], ["Si", 0.1667, 0.6667, 0.1546], ["Si", 0.3333, 0.0, 0.1546], ["Si", 0.1667, 0.1667, 0.1546], ["Si", 0.3333, 0.5, 0.1546], ["Si", 0.5, 0.8333, 0.1546], ["Si", 0.5, 0.3333, 0.1546], ["Si", 0.6667, 0.6667, 0.1546], ["Si", 0.8333, 0.0, 0.1546], ["Si", 0.6667, 0.1667, 0.1546], ["Si", 0.8333, 0.5, 0.1546], ["Si", 0.0, 0.8333, 0.1546], ["Si", 0.0, 0.3333, 0.1546], ["C", 1.0, 0.5, 0.1674], ["C", 0.1667, 0.8333, 0.1674], ["C", 0.0, 0.0, 0.1674], ["C", 0.1667, 0.3333, 0.1674], ["C", 0.3333, 0.6667, 0.1674], ["C", 0.3333, 0.1667, 0.1674], ["C", 0.5, 0.5, 0.1674], ["C", 0.6667, 0.8333, 0.1674], ["C", 0.5, 1.0, 0.1674], ["C", 0.6667, 0.3333, 0.1674], ["C", 0.8333, 0.6667, 0.1674], ["C", 0.8333, 0.1667, 0.1674], ["Si", 1.0, 0.5, 0.2061], ["Si", 0.1667, 0.8333, 0.2061], ["Si", 0.0, 0.0, 0.2061], ["Si", 0.1667, 0.3333, 0.2061], ["Si", 0.3333, 0.6667, 0.2061], ["Si", 0.3333, 0.1667, 0.2061], ["Si", 0.5, 0.5, 0.2061], ["Si", 0.6667, 0.8333, 0.2061], ["Si", 0.5, 1.0, 0.2061], ["Si", 0.6667, 0.3333, 0.2061], ["Si", 0.8333, 0.6667, 0.2061], ["Si", 0.8333, 0.1667, 0.2061], ["C", 0.1667, 0.6667, 0.219], ["C", 0.3333, 0.0, 0.219], ["C", 0.1667, 0.1667, 0.219], ["C", 0.3333, 0.5, 0.219], ["C", 0.5, 0.8333, 0.219], ["C", 0.5, 0.3333, 0.219], ["C", 0.6667, 0.6667, 0.219], ["C", 0.8333, 0.0, 0.219], ["C", 0.6667, 0.1667, 0.219], ["C", 0.8333, 0.5, 0.219], ["C", 0.0, 0.8333, 0.219], ["C", 0.0, 0.3333, 0.219], ["H", 0.1667, 0.6667, 0.2409], ["H", 0.3333, 0.0, 0.2409], ["H", 0.1667, 0.1667, 0.2409], ["H", 0.3333, 0.5, 0.2409], ["H", 0.5, 0.8333, 0.2409], ["H", 0.5, 0.3333, 0.2409], ["H", 0.6667, 0.6667, 0.2409], ["H", 0.8333, 0.0, 0.2409], ["H", 0.6667, 0.1667, 0.2409], ["H", 0.8333, 0.5, 0.2409], ["H", 0.0, 0.8333, 0.2409], ["H", 0.0, 0.3333, 0.2409], ["O", 0.0107, 0.0001, 0.9675], ["Sr", 0.5179, 0.1702, 0.8805], ["Sr", 0.0539, 0.5156, 0.808], ["O", 0.8185, 0.1632, 0.5938], ["O", 0.0155, 0.5212, 0.7132], ["O", 0.7259, 0.7272, 0.9178], ["Sr", 0.1331, 0.7772, 0.6928], ["O", 0.0051, 0.0122, 0.8397], ["Sr", 0.3737, 0.8127, 0.8705], ["O", 0.8875, 0.7293, 0.7161], ["O", 0.3405, 0.9362, 0.7225], ["O", 0.5592, 0.4202, 0.8935], ["O", 0.2539, 0.7412, 0.9158], ["Sr", 0.0705, 0.9362, 0.6282], ["O", 0.3489, 0.7211, 0.8229], ["O", 0.5563, 0.3308, 0.7019], ["O", 0.5143, 0.9946, 0.5953], ["Sr", 0.7039, 0.9281, 0.6089], ["O", 0.4829, 0.0521, 0.7821], ["O", 0.1761, 0.3253, 0.9659], ["Sr", 0.1269, 0.0409, 0.8824], ["O", 0.7545, 0.1035, 0.7167], ["O", 0.6416, 0.2999, 0.966], ["Sr", 0.3571, 0.765, 0.7608], ["Nb", 0.2115, 0.8734, 0.9313], ["O", 0.2938, 0.7062, 0.6686], ["O", 0.8088, 0.3131, 0.7776], ["O", 0.5866, 0.4338, 0.7582], ["O", 0.0289, 0.8352, 0.92], ["O", 0.2557, 0.1921, 0.7977], ["Sr", 0.2342, 0.5166, 0.7], ["O", 0.6724, 0.8736, 0.6564], ["Sr", 0.699, 0.0758, 0.8049], ["Nb", 0.5057, 0.6806, 0.8217], ["O", 0.2815, 0.9663, 0.8648], ["O", 0.4998, 0.0056, 0.9666], ["Sr", 0.1313, 0.4756, 0.9354], ["O", 0.5027, 0.6775, 0.8689], ["Nb", 0.868, 0.8736, 0.9386], ["Sr", 0.9728, 0.2967, 0.6277], ["O", 0.5148, 0.5041, 0.9653], ["O", 0.515, 0.6676, 0.7839], ["O", 0.9602, 0.9906, 0.5942], ["Sr", 0.6341, 0.6249, 0.7278], ["Sr", 0.9574, 0.2792, 0.7469], ["Sr", 0.6035, 0.1927, 0.7411], ["Sr", 0.7355, 0.9362, 0.8741], ["O", 0.1824, 0.8462, 0.9687], ["Sr", 0.5102, 0.89, 0.6934], ["O", 0.8495, 0.6994, 0.9665], ["O", 0.0511, 0.1452, 0.6537], ["O", 0.683, 0.3657, 0.5945], ["Nb", 0.4322, 0.4626, 0.8754], ["O", 0.1676, 0.8476, 0.5953], ["O", 0.1694, 0.4982, 0.7666], ["O", 0.7025, 0.8542, 0.9652], ["O", 0.9775, 0.6688, 0.6459], ["Sr", 0.9411, 0.6026, 0.7542], ["O", 0.8203, 0.1632, 0.9656], ["O", 0.3366, 0.1574, 0.5962], ["O", 0.4927, 0.4955, 0.597], ["O", 0.331, 0.0677, 0.9224], ["O", 0.2977, 0.2768, 0.8652], ["Sr", 0.5191, 0.6284, 0.6399], ["O", 0.8647, 0.5848, 0.8085], ["Sr", 0.2071, 0.6904, 0.6223], ["O", 0.6052, 0.0461, 0.8521], ["O", 0.1569, 0.3497, 0.5948], ["Sr", 0.3501, 0.4183, 0.7675], ["Nb", 0.6637, 0.128, 0.9418], ["O", 0.2541, 0.2332, 0.7214], ["Sr", 0.6397, 0.3882, 0.8015], ["O", 0.6784, 0.5281, 0.6452], ["Nb", 0.3703, 0.2649, 0.6897], ["Sr", 0.8101, 0.4823, 0.686], ["Sr", 0.8741, 0.0058, 0.6867], ["Sr", 0.4993, 0.7117, 0.9329], ["O", 0.3326, 0.1273, 0.6623], ["O", 0.4492, 0.6836, 0.7229], ["O", 0.6027, 0.9781, 0.9165], ["Sr", 0.3012, 0.9677, 0.8161], ["O", 0.1212, 0.8228, 0.781], ["O", 0.9792, 0.5038, 0.9653], ["O", 0.9873, 0.5064, 0.5969], ["O", 0.3201, 0.6524, 0.9664], ["Sr", 0.2865, 0.2967, 0.6252], ["Nb", 0.0864, 0.171, 0.8153], ["Sr", 0.3514, 0.2993, 0.9396], ["O", 0.3858, 0.6851, 0.5956], ["O", 0.3309, 0.4692, 0.9075], ["Sr", 0.5382, 0.1766, 0.6251], ["O", 0.9494, 0.0989, 0.7874], ["O", 0.9201, 0.0194, 0.9132], ["Sr", 0.895, 0.8113, 0.8047], ["O", 0.0815, 0.3265, 0.8293], ["O", 0.8339, 0.6706, 0.5949], ["O", 0.4868, 0.4983, 0.8318], ["Nb", 0.8181, 0.5273, 0.6229], ["O", 0.3744, 0.4224, 0.6721], ["Sr", 0.7496, 0.5084, 0.9336], ["O", 0.718, 0.272, 0.9163], ["O", 0.7977, 0.3602, 0.6434], ["O", 0.6911, 0.8404, 0.8257], ["Sr", 0.2419, 0.0325, 0.7536]]}, "structure_after_r2scan": {"lattice_angstrom": [[9.228, 5.328, 0.0], [-9.228, 5.328, 0.0], [0.0, 0.0, 48.859]], "sites_fractional": [["Si", 0.9953, 0.4987, 0.5626], ["Si", 0.1697, 0.8363, 0.5626], ["Si", 0.0012, 0.0031, 0.5622], ["Si", 0.1655, 0.3411, 0.5627], ["Si", 0.3472, 0.6686, 0.5624], ["Si", 0.3355, 0.1668, 0.5617], ["Si", 0.4962, 0.4949, 0.563], ["Si", 0.6682, 0.8326, 0.5502], ["Si", 0.5008, 0.0029, 0.5614], ["Si", 0.667, 0.3379, 0.5607], ["Si", 0.8366, 0.6689, 0.5615], ["Si", 0.8292, 0.1676, 0.5613], ["C", 0.1709, 0.6664, 0.5508], ["C", 0.3338, 0.9998, 0.5482], ["C", 0.1674, 0.1708, 0.5496], ["C", 0.3348, 0.5004, 0.5483], ["C", 0.5027, 0.8372, 0.5469], ["C", 0.4999, 0.3337, 0.548], ["C", 0.6665, 0.6639, 0.5485], ["C", 0.8349, 0.0023, 0.5476], ["C", 0.6657, 0.1697, 0.5481], ["C", 0.8343, 0.5034, 0.5479], ["C", 0.0017, 0.8359, 0.5489], ["C", 0.9969, 0.3338, 0.5487], ["Si", 0.1673, 0.6658, 0.5108], ["Si", 0.3334, 0.0003, 0.5099], ["Si", 0.1674, 0.1677, 0.5104], ["Si", 0.3327, 0.4989, 0.51], ["Si", 0.4988, 0.834, 0.5082], ["Si", 0.4991, 0.3328, 0.5098], ["Si", 0.6663, 0.6643, 0.5087], ["Si", 0.8349, 0.0017, 0.5084], ["Si", 0.6662, 0.1679, 0.5097], ["Si", 0.8341, 0.5006, 0.5096], ["Si", 0.0011, 0.8339, 0.5101], ["Si", 0.9993, 0.334, 0.51], ["C", 0.1667, 0.5, 0.4966], ["C", 0.3333, 0.8333, 0.4966], ["C", 0.1667, 1.0, 0.4966], ["C", 0.3333, 0.3333, 0.4966], ["C", 0.5, 0.6667, 0.4966], ["C", 0.5, 0.1667, 0.4966], ["C", 0.6667, 0.5, 0.4966], ["C", 0.8333, 0.8333, 0.4966], ["C", 0.6667, 1.0, 0.4966], ["C", 0.8333, 0.3333, 0.4966], ["C", 0.0, 0.6667, 0.4966], ["C", 0.0, 0.1667, 0.4966], ["Si", 0.1667, 0.5, 0.4578], ["Si", 0.3333, 0.8333, 0.4578], ["Si", 0.1667, 1.0, 0.4578], ["Si", 0.3333, 0.3333, 0.4578], ["Si", 0.5, 0.6667, 0.4578], ["Si", 0.5, 0.1667, 0.4578], ["Si", 0.6667, 0.5, 0.4578], ["Si", 0.8333, 0.8333, 0.4578], ["Si", 0.6667, 1.0, 0.4578], ["Si", 0.8333, 0.3333, 0.4578], ["Si", 0.0, 0.6667, 0.4578], ["Si", 0.0, 0.1667, 0.4578], ["C", 0.1667, 0.6667, 0.4449], ["C", 0.3333, 0.0, 0.4449], ["C", 0.1667, 0.1667, 0.4449], ["C", 0.3333, 0.5, 0.4449], ["C", 0.5, 0.8333, 0.4449], ["C", 0.5, 0.3333, 0.4449], ["C", 0.6667, 0.6667, 0.4449], ["C", 0.8333, 0.0, 0.4449], ["C", 0.6667, 0.1667, 0.4449], ["C", 0.8333, 0.5, 0.4449], ["C", 0.0, 0.8333, 0.4449], ["C", 0.0, 0.3333, 0.4449], ["Si", 0.1667, 0.6667, 0.4063], ["Si", 0.3333, 0.0, 0.4063], ["Si", 0.1667, 0.1667, 0.4063], ["Si", 0.3333, 0.5, 0.4063], ["Si", 0.5, 0.8333, 0.4063], ["Si", 0.5, 0.3333, 0.4063], ["Si", 0.6667, 0.6667, 0.4063], ["Si", 0.8333, 0.0, 0.4063], ["Si", 0.6667, 0.1667, 0.4063], ["Si", 0.8333, 0.5, 0.4063], ["Si", 0.0, 0.8333, 0.4063], ["Si", 0.0, 0.3333, 0.4063], ["C", 1.0, 0.5, 0.3935], ["C", 0.1667, 0.8333, 0.3935], ["C", 0.0, 0.0, 0.3935], ["C", 0.1667, 0.3333, 0.3935], ["C", 0.3333, 0.6667, 0.3935], ["C", 0.3333, 0.1667, 0.3935], ["C", 0.5, 0.5, 0.3935], ["C", 0.6667, 0.8333, 0.3935], ["C", 0.5, 1.0, 0.3935], ["C", 0.6667, 0.3333, 0.3935], ["C", 0.8333, 0.6667, 0.3935], ["C", 0.8333, 0.1667, 0.3935], ["Si", 1.0, 0.5, 0.3548], ["Si", 0.1667, 0.8333, 0.3548], ["Si", 0.0, 0.0, 0.3548], ["Si", 0.1667, 0.3333, 0.3548], ["Si", 0.3333, 0.6667, 0.3548], ["Si", 0.3333, 0.1667, 0.3548], ["Si", 0.5, 0.5, 0.3548], ["Si", 0.6667, 0.8333, 0.3548], ["Si", 0.5, 1.0, 0.3548], ["Si", 0.6667, 0.3333, 0.3548], ["Si", 0.8333, 0.6667, 0.3548], ["Si", 0.8333, 0.1667, 0.3548], ["C", 0.1667, 0.6667, 0.3418], ["C", 0.3333, 0.0, 0.3418], ["C", 0.1667, 0.1667, 0.3418], ["C", 0.3333, 0.5, 0.3418], ["C", 0.5, 0.8333, 0.3418], ["C", 0.5, 0.3333, 0.3418], ["C", 0.6667, 0.6667, 0.3418], ["C", 0.8333, 0.0, 0.3418], ["C", 0.6667, 0.1667, 0.3418], ["C", 0.8333, 0.5, 0.3418], ["C", 0.0, 0.8333, 0.3418], ["C", 0.0, 0.3333, 0.3418], ["H", 0.1667, 0.6667, 0.3199], ["H", 0.3333, 0.0, 0.3199], ["H", 0.1667, 0.1667, 0.3199], ["H", 0.3333, 0.5, 0.3199], ["H", 0.5, 0.8333, 0.3199], ["H", 0.5, 0.3333, 0.3199], ["H", 0.6667, 0.6667, 0.3199], ["H", 0.8333, 0.0, 0.3199], ["H", 0.6667, 0.1667, 0.3199], ["H", 0.8333, 0.5, 0.3199], ["H", 0.0, 0.8333, 0.3199], ["H", 0.0, 0.3333, 0.3199], ["Si", 0.9949, 0.501, 0.9977], ["Si", 0.166, 0.831, 0.0016], ["Si", 0.0026, 0.9987, 1.0], ["Si", 0.1702, 0.3352, 0.9987], ["Si", 0.329, 0.6623, 0.9987], ["Si", 0.3338, 0.1659, 0.0085], ["Si", 0.5032, 0.5045, 0.9981], ["Si", 0.6745, 0.837, 0.9985], ["Si", 0.502, 0.9994, 0.9998], ["Si", 0.6638, 0.3266, 0.9989], ["Si", 0.8358, 0.671, 0.9988], ["Si", 0.8366, 0.1676, 0.9999], ["C", 0.1645, 0.6647, 0.0128], ["C", 0.3353, 0.9989, 0.0134], ["C", 0.1668, 0.1665, 0.0131], ["C", 0.3356, 0.4998, 0.0124], ["C", 0.5016, 0.832, 0.0111], ["C", 0.5012, 0.3345, 0.0123], ["C", 0.6687, 0.669, 0.0121], ["C", 0.8374, 0.0023, 0.0126], ["C", 0.6682, 0.1649, 0.0129], ["C", 0.8284, 0.4988, 0.0116], ["C", 0.0017, 0.8337, 0.0134], ["C", 0.0021, 0.3355, 0.0115], ["Si", 0.1654, 0.6651, 0.0511], ["Si", 0.3338, 0.999, 0.0526], ["Si", 0.1658, 0.1667, 0.0523], ["Si", 0.3338, 0.5006, 0.0508], ["Si", 0.5009, 0.8327, 0.0506], ["Si", 0.5009, 0.3347, 0.0521], ["Si", 0.6666, 0.6674, 0.0508], ["Si", 0.8335, 0.9999, 0.0512], ["Si", 0.6678, 0.1665, 0.0514], ["Si", 0.8325, 0.4997, 0.0506], ["Si", 0.9993, 0.8323, 0.0516], ["Si", 0.0006, 0.3345, 0.0506], ["C", 0.1667, 0.5, 0.0643], ["C", 0.3333, 0.8333, 0.0643], ["C", 0.1667, 1.0, 0.0643], ["C", 0.3333, 0.3333, 0.0643], ["C", 0.5, 0.6667, 0.0643], ["C", 0.5, 0.1667, 0.0643], ["C", 0.6667, 0.5, 0.0643], ["C", 0.8333, 0.8333, 0.0643], ["C", 0.6667, 1.0, 0.0643], ["C", 0.8333, 0.3333, 0.0643], ["C", 0.0, 0.6667, 0.0643], ["C", 0.0, 0.1667, 0.0643], ["Si", 0.1667, 0.5, 0.1031], ["Si", 0.3333, 0.8333, 0.1031], ["Si", 0.1667, 1.0, 0.1031], ["Si", 0.3333, 0.3333, 0.1031], ["Si", 0.5, 0.6667, 0.1031], ["Si", 0.5, 0.1667, 0.1031], ["Si", 0.6667, 0.5, 0.1031], ["Si", 0.8333, 0.8333, 0.1031], ["Si", 0.6667, 1.0, 0.1031], ["Si", 0.8333, 0.3333, 0.1031], ["Si", 0.0, 0.6667, 0.1031], ["Si", 0.0, 0.1667, 0.1031], ["C", 0.1667, 0.6667, 0.116], ["C", 0.3333, 0.0, 0.116], ["C", 0.1667, 0.1667, 0.116], ["C", 0.3333, 0.5, 0.116], ["C", 0.5, 0.8333, 0.116], ["C", 0.5, 0.3333, 0.116], ["C", 0.6667, 0.6667, 0.116], ["C", 0.8333, 0.0, 0.116], ["C", 0.6667, 0.1667, 0.116], ["C", 0.8333, 0.5, 0.116], ["C", 0.0, 0.8333, 0.116], ["C", 0.0, 0.3333, 0.116], ["Si", 0.1667, 0.6667, 0.1546], ["Si", 0.3333, 0.0, 0.1546], ["Si", 0.1667, 0.1667, 0.1546], ["Si", 0.3333, 0.5, 0.1546], ["Si", 0.5, 0.8333, 0.1546], ["Si", 0.5, 0.3333, 0.1546], ["Si", 0.6667, 0.6667, 0.1546], ["Si", 0.8333, 0.0, 0.1546], ["Si", 0.6667, 0.1667, 0.1546], ["Si", 0.8333, 0.5, 0.1546], ["Si", 0.0, 0.8333, 0.1546], ["Si", 0.0, 0.3333, 0.1546], ["C", 1.0, 0.5, 0.1674], ["C", 0.1667, 0.8333, 0.1674], ["C", 0.0, 0.0, 0.1674], ["C", 0.1667, 0.3333, 0.1674], ["C", 0.3333, 0.6667, 0.1674], ["C", 0.3333, 0.1667, 0.1674], ["C", 0.5, 0.5, 0.1674], ["C", 0.6667, 0.8333, 0.1674], ["C", 0.5, 1.0, 0.1674], ["C", 0.6667, 0.3333, 0.1674], ["C", 0.8333, 0.6667, 0.1674], ["C", 0.8333, 0.1667, 0.1674], ["Si", 1.0, 0.5, 0.2061], ["Si", 0.1667, 0.8333, 0.2061], ["Si", 0.0, 0.0, 0.2061], ["Si", 0.1667, 0.3333, 0.2061], ["Si", 0.3333, 0.6667, 0.2061], ["Si", 0.3333, 0.1667, 0.2061], ["Si", 0.5, 0.5, 0.2061], ["Si", 0.6667, 0.8333, 0.2061], ["Si", 0.5, 1.0, 0.2061], ["Si", 0.6667, 0.3333, 0.2061], ["Si", 0.8333, 0.6667, 0.2061], ["Si", 0.8333, 0.1667, 0.2061], ["C", 0.1667, 0.6667, 0.219], ["C", 0.3333, 0.0, 0.219], ["C", 0.1667, 0.1667, 0.219], ["C", 0.3333, 0.5, 0.219], ["C", 0.5, 0.8333, 0.219], ["C", 0.5, 0.3333, 0.219], ["C", 0.6667, 0.6667, 0.219], ["C", 0.8333, 0.0, 0.219], ["C", 0.6667, 0.1667, 0.219], ["C", 0.8333, 0.5, 0.219], ["C", 0.0, 0.8333, 0.219], ["C", 0.0, 0.3333, 0.219], ["H", 0.1667, 0.6667, 0.2409], ["H", 0.3333, 0.0, 0.2409], ["H", 0.1667, 0.1667, 0.2409], ["H", 0.3333, 0.5, 0.2409], ["H", 0.5, 0.8333, 0.2409], ["H", 0.5, 0.3333, 0.2409], ["H", 0.6667, 0.6667, 0.2409], ["H", 0.8333, 0.0, 0.2409], ["H", 0.6667, 0.1667, 0.2409], ["H", 0.8333, 0.5, 0.2409], ["H", 0.0, 0.8333, 0.2409], ["H", 0.0, 0.3333, 0.2409], ["O", 0.0089, 0.9984, 0.9668], ["Sr", 0.5283, 0.146, 0.8807], ["Sr", 0.0552, 0.4716, 0.808], ["O", 0.8134, 0.1457, 0.594], ["O", 0.9658, 0.4577, 0.71], ["O", 0.7199, 0.7231, 0.9171], ["Sr", 0.1031, 0.7088, 0.6907], ["O", 0.0442, 0.9748, 0.8301], ["Sr", 0.3552, 0.7896, 0.8657], ["O", 0.9227, 0.7579, 0.7186], ["O", 0.3066, 0.8694, 0.7222], ["O", 0.5344, 0.3848, 0.8942], ["O", 0.2503, 0.7347, 0.9134], ["Sr", 0.017, 0.8618, 0.6266], ["O", 0.3278, 0.6585, 0.8225], ["O", 0.5075, 0.222, 0.6966], ["O", 0.5066, 0.9919, 0.5943], ["Sr", 0.6653, 0.9031, 0.609], ["O", 0.4702, 0.9795, 0.7824], ["O", 0.1762, 0.3224, 0.966], ["Sr", 0.1315, 0.0323, 0.8782], ["O", 0.7113, 0.997, 0.7198], ["O", 0.6397, 0.2972, 0.9658], ["Sr", 0.3227, 0.7237, 0.7624], ["Nb", 0.2055, 0.8615, 0.9307], ["O", 0.2681, 0.6287, 0.6654], ["O", 0.7644, 0.253, 0.7703], ["O", 0.6464, 0.4833, 0.7545], ["O", 0.0222, 0.8185, 0.9191], ["O", 0.2512, 0.1766, 0.7886], ["Sr", 0.1941, 0.4331, 0.6954], ["O", 0.6446, 0.8353, 0.6551], ["Sr", 0.693, 0.0393, 0.806], ["Nb", 0.5023, 0.6467, 0.8216], ["O", 0.294, 0.969, 0.8598], ["O", 0.499, 0.006, 0.9662], ["Sr", 0.1255, 0.4653, 0.9356], ["O", 0.4892, 0.6551, 0.8682], ["Nb", 0.867, 0.8663, 0.9386], ["Sr", 0.9506, 0.2936, 0.6287], ["O", 0.5132, 0.5002, 0.965], ["O", 0.5118, 0.6458, 0.7833], ["O", 0.9863, 0.006, 0.5953], ["Sr", 0.6736, 0.7111, 0.7399], ["Sr", 0.9274, 0.2284, 0.7435], ["Sr", 0.5581, 0.0905, 0.7384], ["Sr", 0.7181, 0.9022, 0.8761], ["O", 0.1827, 0.8473, 0.9684], ["Sr", 0.4743, 0.8111, 0.6923], ["O", 0.8478, 0.6957, 0.9658], ["O", 0.0197, 0.1602, 0.6595], ["O", 0.6742, 0.3521, 0.5943], ["Nb", 0.4192, 0.4462, 0.8767], ["O", 0.1678, 0.8392, 0.5957], ["O", 0.1446, 0.4401, 0.7644], ["O", 0.7018, 0.8513, 0.9648], ["O", 0.9709, 0.6291, 0.6446], ["Sr", 0.9058, 0.5441, 0.7531], ["O", 0.8264, 0.1636, 0.9656], ["O", 0.3424, 0.1619, 0.5946], ["O", 0.5016, 0.4943, 0.5955], ["O", 0.3187, 0.0526, 0.9195], ["O", 0.2619, 0.2822, 0.8643], ["Sr", 0.4815, 0.5801, 0.638], ["O", 0.8538, 0.515, 0.8089], ["Sr", 0.1979, 0.6624, 0.6197], ["O", 0.598, 0.0082, 0.8524], ["O", 0.1587, 0.3608, 0.5957], ["Sr", 0.3577, 0.4094, 0.7569], ["Nb", 0.6685, 0.1299, 0.9427], ["O", 0.2234, 0.1883, 0.7179], ["Sr", 0.6261, 0.3497, 0.7949], ["O", 0.6845, 0.5394, 0.6462], ["Nb", 0.3264, 0.1895, 0.6863], ["Sr", 0.7456, 0.4377, 0.6879], ["Sr", 0.8529, 0.9622, 0.6848], ["Sr", 0.4941, 0.7075, 0.9337], ["O", 0.2477, 0.0379, 0.6607], ["O", 0.4231, 0.6091, 0.7225], ["O", 0.6072, 0.9808, 0.9172], ["Sr", 0.2832, 0.963, 0.8109], ["O", 0.101, 0.7737, 0.7805], ["O", 0.9788, 0.5022, 0.9651], ["O", 0.9734, 0.4929, 0.5962], ["O", 0.314, 0.6493, 0.9661], ["Sr", 0.2018, 0.2117, 0.6236], ["Nb", 0.0682, 0.1175, 0.805], ["Sr", 0.3491, 0.2884, 0.9402], ["O", 0.3953, 0.6893, 0.5945], ["O", 0.3311, 0.4627, 0.9095], ["Sr", 0.5092, 0.1572, 0.6248], ["O", 0.9354, 0.012, 0.7779], ["O", 0.9229, 0.0057, 0.9117], ["Sr", 0.8815, 0.7428, 0.8072], ["O", 0.0017, 0.2314, 0.8201], ["O", 0.8326, 0.6648, 0.5953], ["O", 0.4981, 0.4754, 0.8323], ["Nb", 0.7984, 0.5033, 0.6229], ["O", 0.356, 0.3488, 0.6661], ["Sr", 0.7429, 0.5018, 0.9335], ["O", 0.7266, 0.2722, 0.9166], ["O", 0.7579, 0.3333, 0.6441], ["O", 0.6901, 0.807, 0.8265], ["Sr", 0.1429, 0.9459, 0.7446]]}, "definitions": "The barrier for holes is the channel's valence edge less the insulator's, and that for electrons is the insulator's conduction edge less the channel's. By our own rule, the glass's valence edge passes over one filled level for every 20 anions, which in oxides usually puts it 0.2 to 0.7 eV under the highest, and with nitrogen can put it further. Its conduction edge passes over up to as many empty levels that are spread over fewer than ten atoms.", "run_times": ["r²SCAN and HSE06 on the channel's crystal (8 atoms): 8 s on 16 vCPUs (Intel Xeon).", "melt, quench and vibrations of the glass with PET-MAD, 6 runs (92 atoms): 644 to 1,434 s each on 4 vCPUs (AMD EPYC, Intel Xeon).", "r²SCAN relaxation of the glass in the DFT code, 6 runs (92 atoms): 172 to 766 s each on 16 vCPUs (AMD EPYC, Intel Xeon).", "levels of the glass in the DFT code, once with HSE06 and twice with dielectric-dependent PBE0, 6 runs (92 atoms): 350 to 508 s each on 16 vCPUs (AMD EPYC, Intel Xeon).", "melt and quench of the insulator on the channel with PET-MAD, 10 runs (272 atoms): 1,213 to 1,842 s each on 16 vCPUs (AMD EPYC).", "r²SCAN relaxation of the stack in the DFT code, 10 runs (368 atoms): 256 to 598 s each on 16 vCPUs (AMD EPYC, Intel Xeon)."]}